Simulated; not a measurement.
{"formula": "AlSiSe3", "space_group": "P-31m", "property": "one free layer's structure and bands, and the energy to peel it off the crystal", "method": {"name": "r²SCAN+rVV10, with HSE06 for the gap that is marked so", "program": "dft", "known_error": "In our tests its exfoliation energies lay within the wide scatter of measurements for three crystals and 35% under the one measurement for a fourth, the gaps of 11 monolayers were on average a fifth narrower than tunnelling spectra give on a substrate (which itself narrows them), and the ionisation energies of three dichalcogenides were within 0.15 eV of the usual values on a substrate, so that with the narrow gaps their affinities came out 0.4 to 0.6 eV too large, while wide-gap BN's ionisation energy was 1.5 eV too small. Those tests were all without HSE06."}, "notes": ["Here k is in the reciprocal vectors of the layer's cell.", "The layer's values leave out spin–orbit coupling.", "The shortest contact between the crystal's layers is Se–Se.", "The layer was relaxed with about 14 Å of vacuum between its images, keeping its symmetry, and wasn't tested for distortions or unstable vibrations. Its cell is converged to about 0.3% by its stress, with any steps made between relaxations in fixed cells.", "The space group and the ground state are the bulk crystal's, as are the sizes of the errors in the later notes, though their warnings about the method hold for the layer too.", "The remaining notes are on the crystal's structure and ground state.", "The gap in r²SCAN+rVV10 is typically 20 to 30% too narrow, by our tests."], "caution": "Some of these results are doubtful; see the notes after them.", "values": {"exfoliation_energy_meV_per_Å2": 16.1, "exfoliation_energy_meV_per_atom": 55, "exfoliation_energy_from_a_better_stacking_meV_per_Å2": 17.3, "layer_band_gap_eV": 2.76, "layer_gap_is_direct": false, "layer_least_direct_gap_eV": 3.0, "layer_valence_top_at": "a point near k = (0.36, 0.02)", "layer_conduction_bottom_at": "Γ", "layer_band_gap_hse06_eV": 3.17, "layer_ionisation_energy_eV": 6.24, "layer_electron_affinity_eV": 3.48, "layer_magnetic_order": "none", "layer_thickness_between_outermost_nuclei_Å": 3.27, "layer_strain_when_freed_percent": 0.0, "layer_spacing_in_the_crystal_Å": 6.68, "shortest_contact_between_layers_Å": 3.87}, "structure": {"free_layer": {"layer_group_in_its_standard_setting": "p-31m", "cell": {"a": 6.278, "b": 6.278, "gamma": 120.0}, "columns": ["element", "x", "y", "height_Å"], "atoms": [["Al", 0.3333, 0.6667, 0.0], ["Al", 0.6667, 0.3333, 0.0], ["Si", 0.0, 0.0, -1.117], ["Si", 0.0, 0.0, 1.117], ["Se", 0.0, 0.3543, -1.633], ["Se", 0.3543, 0.0, -1.633], ["Se", 0.6457, 0.6457, -1.633], ["Se", 0.0, 0.6457, 1.633], ["Se", 0.3543, 0.3543, 1.633], ["Se", 0.6457, 0.0, 1.633]], "relaxed_in": "r²SCAN+rVV10"}, "bulk_crystal": {"cell": {"a": 6.278, "c": 6.681}, "sites": [["Al", "2c", "1/3", "2/3", 0], ["Si", "2e", 0, 0, 0.1672], ["Se", "6k", 0.3541, 0, 0.2447]], "relaxed_in": "r²SCAN+rVV10", "starting_structure": "a calculated one, made by putting other elements into a structure from the Materials Project or the Crystallography Open Database and relaxing it with the learned potential PET-OMat"}}, "ground_state": {"method": "r²SCAN+rVV10", "program": "dft", "energy_above_hull_meV_per_atom": 1, "magnetic_order": "none"}, "notes_on_the_results": {"notes": ["By an estimate from runs of rigid layers, the crystal would gain 1.2 meV/Å² by sliding its layers to another stacking.", "Where the edges lie is less sure than the gap, since other valleys may come close.", "In HSE06, by the DFT code, at the same positions and without spin–orbit coupling, the layer's gap is 3.17 eV, indirect by 0.22 eV. The crystal's gap in HSE06 is 2.52 eV."]}, "run_times": {"this_property": ["r²SCAN+rVV10 single point, 9 runs (10 atoms): from 7 s to 10 s (both of those: 4×4×4 k-mesh) on 4 vCPUs (AMD EPYC), summing to 77 s.", "r²SCAN+rVV10 relaxation in a fixed cell, 2 runs (10 atoms, 16 k-points, cell with vacuum): 14 s (5 steps) and 20 s (4 steps) on 4 vCPUs (AMD EPYC).", "r²SCAN+rVV10 single point with band energies (10 atoms, 16 k-points, bands at 18 k-points, cell with vacuum): 15 s on 4 vCPUs (AMD EPYC).", "r²SCAN+rVV10 single point with band energies, 2 runs (10 atoms, 16 k-points, cell with vacuum): 8 s (bands at 30 k-points) and 10 s (bands at 47 k-points) on 16 vCPUs (AMD EPYC).", "HSE06 single point with band energies (10 atoms, 32 k-points, bands at 3 k-points, cell with vacuum): 42 s on 32 vCPUs (Intel Xeon).", "HSE06 single point with band energies (10 atoms, 4×4×4 k-mesh, bands at 3 k-points): 14 s on 16 vCPUs (AMD EPYC 9R45).", "Together these used 39 vCPU-minutes."]}}